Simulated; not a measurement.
{"formula": "Ag2InAlTe4", "space_group": "I-4", "property": "electronic permittivity and Born charges", "method": {"name": "HSE06 perturbation theory, with the ions held, on the structure from r²SCAN+rVV10", "program": "dft", "known_error": "In our tests of HSE06 on 19 crystals without moments, the electronic permittivity was typically 2% from the measured one, and at worst 35% too low."}, "notes": ["The structure's stability wasn't tested in HSE06.", "The values leave out spin–orbit coupling.", "The remaining notes are on the crystal's structure and ground state.", "r²SCAN+rVV10 puts Cu's and Ag's filled d levels too high, so such a compound's gap is typically 0.6 to 1.1 eV too narrow, and can close.", "With spin–orbit coupling a gap in r²SCAN+rVV10 is usually too narrow, so it needn't be nearer the real one than the gap without."], "caution": "Some of these results are doubtful; see the notes after them.", "values": {"electronic_permittivity": null, "refractive_index": null, "principal_refractive_indices": null, "birefringence": null, "reflectance_below_the_gap": null, "electronic_polarisability_Å3_per_formula_unit": null, "electronic_permittivity_tensor": null, "born_charges_e": null}, "structure": {"cell": {"a": 6.412, "c": 12.382}, "sites": [["Ag", "2a", 0, 0, 0], ["Ag", "2c", 0, 0.5, 0.25], ["In", "2b", 0, 0, 0.5], ["Al", "2d", 0, 0.5, 0.75], ["Te", "8g", 0.2373, 0.2584, 0.8693]], "relaxed_in": "r²SCAN+rVV10", "starting_structure": "a calculated one, made by putting other elements into a structure from the Materials Project or the Crystallography Open Database and relaxing it with the learned potential PET-OMat"}, "ground_state": {"method": "r²SCAN+rVV10", "program": "dft", "energy_above_hull_meV_per_atom": 0, "magnetic_order": "none"}, "notes_on_the_results": {"notes": ["The numbers that follow are only as calculated, and are too unsure to count as results. The response to a field didn't converge with the k-points of our usual mesh, and no finer one was run.", "Electronic permittivity ε∞, with the ions held: 7.32 in the plane of a and b and 7.30 along c, with a mean of 7.32. Well below the gap and above the vibrations, the mean gives a refractive index of 2.705, and the birefringence is 0.005, with the lower index for a field along c.", "Born charges in e, as means over directions: Ag1 +1.10, Ag2 +1.10 (principal values +0.90, +1.21 and +1.21), In +2.79, Al +2.43, Te −1.86 (principal values −2.51, −1.68 and −1.37).", "Where the gap without exact exchange is narrow or closed, as it is here, HSE06's electronic permittivity can be far off."]}, "run_times": {"this_property": ["HSE06 single point (8 atoms, 32 k-points): 46 s on 16 vCPUs (AMD EPYC).", "HSE06 DFPT permittivity and Born charges with their ground state (8 atoms, 32 k-points): 12 min on 16 vCPUs (AMD EPYC).", "Together these used 3.4 vCPU-hours."]}}